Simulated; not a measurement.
{"formula": "LaMgZn2", "space_group": "P6_3/mmc", "property": "orbital make-up of the electronic states", "method": {"name": "r²SCAN, with Löwdin's projections of the states", "program": "our DFT code", "known_error": "In our tests on 61 crystals, our DFT code and VASP agreed within 0.05 eV on a centre and 1 point on a share nine times in ten, but another choice of orbitals often changes a share by 10 to 60% of itself, and typically moves a centre by 0.1 eV, or by 0.3 for an early metal's d and 0.7 for a metal's p."}, "notes": ["Our DFT code projects the states on free atoms' orbitals, made orthogonal by Löwdin's method, and our own script averages over energy, so counts and shares are approximate.", "A shell's centre is the mean energy of the middle 80% of its filled states, over all its element's atoms, and its marks are the means around their 10% and 90% points. Its count includes its share of the bonds, so a formally empty shell has one too.", "In our tests against measurement (in arXiv:1505.05245 and arXiv:2007.11150), r²SCAN put the d states of Zn and Cd 1.6 to 3.2 eV too high.", "Energies are from the Fermi level, and states are counted down to −12 eV, or −17 for La 5d and Zn 3d. A shell may have gaps between its marks, so its centre is a mean and needn't be a level. Weight in a distant band can pull a mark far out, and the centre too.", "Densities of states are of both spins, and are converged to about 5%, except beside narrow peaks and in dips. Those at the Fermi level are averaged over about 0.1 eV, so beside a steep edge they take in its tail.", "The d shell of La is wide enough to take in part of the neighbours' states, so its weight in the filled states and at the Fermi level can be too high.", "The f shell of La is empty in the free atom, so its count is mixed in from other states, and its weight in the filled states and at the Fermi level depends much on the projection."], "caution": "Some of these results are doubtful; see the notes after them.", "structure": {"cell": {"a": 4.869, "c": 8.751}, "sites": [["La", "2c", "1/3", "2/3", 0.25], ["Mg", "2a", 0, 0, 0], ["Zn", "4f", "1/3", "2/3", 0.5983]], "relaxed_in": "r²SCAN", "starting_structure": "a calculated one from the Open Quantum Materials Database"}, "values": {"filled_shells": {"La 5d": {"electrons_per_atom": 3.3, "centre_eV": -1.9, "lower_mark_eV": -4.9, "upper_mark_eV": -0.4}, "La 4f": {"electrons_per_atom": 0.2, "centre_eV": -1.18, "lower_mark_eV": -4.7, "upper_mark_eV": -0.2}, "Zn 3d": {"electrons_per_atom": 9.9, "centre_eV": -7.42, "lower_mark_eV": -7.6, "upper_mark_eV": -7.2}}, "states_at_the_fermi_level_per_eV_per_atom": 0.37, "mean_states_per_eV_per_atom_in_ranges_from_the_fermi_level": {"−1.5 to 0 eV": 0.55, "−0.3 to 0 eV": 0.36, "0 to 0.3 eV": 0.36, "0 to 1.5 eV": 0.52}, "shares_at_the_fermi_level_percent": {"La 5d": 52, "La 4f": 6, "Zn 3d": 1, "the rest": 41}, "states_at_the_fermi_level_per_eV_per_atom_of_its_element": {"La 5d": 0.76, "La 4f": 0.093, "Zn 3d": 0.007}}, "ground_state": {"method": "r²SCAN", "program": "our DFT code", "energy_above_hull_meV_per_atom": 0, "magnetic_order": "none"}, "notes_on_the_results": {"notes": ["Within 1.5 eV of the Fermi level the density of states, per eV and atom and averaged over about 0.1 eV, is highest (1.02) at −0.90 eV. It stays above half of that from −1.23 to −0.53 eV. Within 1.5 eV of the Fermi level it is lowest (0.30) at +0.70 eV.", "The rest of the states lies in shells that aren't named, such as most elements' outer s, or in no orbital, as between the atoms. At the Fermi level it is so large that the named shells are a poor description. Most metals' empty p shells aren't projected on, so their neighbours' counts and shares take in part of that weight."]}, "run_times": {"this_property": ["Our DFT code, r²SCAN single point with density of states (8 atoms, 324 k-points, 2,048-point k-mesh for the density of states): 34 s on 4 vCPUs (AMD EPYC)."]}}